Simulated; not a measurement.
{"title": "ClF₃ breaking its Cl–F bond, on bare Ru(0001)", "sort": "an etchant's dissociation", "process": "chemical etching, by neutral molecules or atoms in a vacuum, with no ions, light or solvent", "equation": "the surface + ClF₃(g) → Cl (on 3 Ru) + F (on 2 Ru) + 2 F (each on 3 Ru)", "notation": "A star marks an atom that is bound to the rest of the solid, a dot a dangling bond, and (g) one molecule or atom in the gas.", "surface": "bare Ru(0001).", "molecules": ["ClF₃, chlorine trifluoride"], "series": [{"series": "A molecule breaks one of its bonds on a bare surface (the surface: bare Ru(0001))", "what_changes": "the etchant", "here": "ClF₃"}, {"series": "A molecule breaks one of its bonds on a bare surface (the etchant: ClF₃)", "what_changes": "the surface and its site", "here": "bare Ru(0001)"}], "method": {"slab": "The slab was cut from the bulk crystal, with 4 atomic layers. The lowest 2 are held at the bulk's places. For this record DFT relaxed all but the 32 held atoms of the slab's 64 (Ru₆₄), in a periodic cell of 10.79 by 10.79 Å at 120° (1.01 nm²) that is 22.5 Å high.", "dft": "Plane-wave PAW DFT, with a cutoff of 570 eV (around which the plane waves fade out), a 3×3 mesh of k-points shifted from Γ by 0.5 and 0.5 of a step, Gaussian smearing of 0.2 eV and a dipole correction. Each gas is one molecule in a box, at the same cutoff. Structures were converged on r²SCAN+rVV10's own forces, to 0.03 eV/Å unless a doubt says otherwise, by our optimiser, in which a learned potential only chooses the next point. Each energy is then a single point with a search for lower electronic states, magnetic ones included. The values in rev-vdW-DF2 and RPBE are such single points on r²SCAN+rVV10's structures, and not those methods' own minima or saddles. RPBE has no dispersion term, so can put a state that dispersion binds, as it does a large adsorbed molecule, far too high.", "search": "Paths were searched with the potential PET-MAD (PET-MAD-S 1.6, learned from r²SCAN without spin), with D3(BJ) added. From 4 choices of reacting atoms it relaxed 80 poses with the bonds half made, tried to climb from 2 of them to saddles, and drove the bonds from 10 other starts, and found 10 paths, repeats included. The choices were of these sorts: with only F drawn to Ru; with F drawn to Ru and Cl to Ru. One of the lowest paths was then tried in DFT. A lower path, or another reaction altogether, may exist. Any barrier between the gas and the path's start wasn't searched for in DFT. Beside those counts, a second search from 26 new starts, with another learned potential, offered DFT no further path. The lowest product was sought from poses of the whole gas, and then by 884 relaxations in another learned potential, with the fragments set down at random sites or as in like cases' products. DFT relaxed 1 of the forms that those searches gave. The times that are listed leave out those searches' runs on the potentials.", "zero_point_terms": "They are harmonic, from the vibrations of 6 atoms at and around the reacting bonds, with all the others held."}, "known_errors": ["This sort of step hasn't been checked against measurements. Where 17 saddles from the same search were set against experiments, mostly for small molecules on silicon and metals, r²SCAN+rVV10's energy from the gas was off by 0.38 eV on average (70% of their mean size), and too low in 16. In a related check of 14 measured bonds of H, O, Cl and I atoms to metals, r²SCAN+rVV10 overbound by a mean 12% (28% in the four with a halogen), where RPBE erred by 5%.", "In a random 44 steps with a whole barrier, a harder search from another seed moved that by a mean 0.04 eV (3%), and lowered no highest saddle by over 0.05 eV, but in two it found only a barrier 0.3 or 0.5 eV (5 or 48%) higher. Of eight with a partial or stray path, it lowered one by 1.05 eV (75% of those barriers' mean). Of 11 with no barrier, it gave a saddle in one. ", "Energies are electronic ones, extrapolated to no smearing, with no zero-point, thermal or entropy terms and no spin–orbit coupling. They hold for this slab and coverage, and the slab's size wasn't varied for this case."], "doubts": ["Some of these results are doubtful; see the notes after them."], "reacting_bonds": {"mechanism_searched": "One Cl–F bond parts. The halves were drawn towards open atoms of the surface, but are free to end anywhere, or to part further.", "site_and_mechanism": "with F drawn to Ru and Cl to Ru", "bonds_to_break": ["F67–Cl65"], "pairs_that_the_search_drew_together": ["Ru49–F67", "Ru50–Cl65"]}, "outcome": "No barrier was found along this path. DFT followed it downhill to the reacted state. It starts 0.32 eV below the reactants apart, with the gas's nearest atom 3.5 Å from one of the surface's. The lowest product found with the same fragments as the path's end is Cl (on 3 Ru) + 3 F (each on 3 Ru). A separate search gave no usable product with just one of the gas's bonds parted.", "values": [{"quantity": "barrier from the path's start to its end", "definition": "No saddle was found, in r²SCAN+rVV10. The other methods didn't test that.", "eV": {"r²SCAN+rVV10": 0.0}}, {"quantity": "reaction energy", "definition": "The energy of the path's end less that of the reactants apart. It's negative where the step releases energy. The product is the minimum in which this path ends, and may not be the lowest.", "eV": {"r²SCAN+rVV10": -10.22, "rev-vdW-DF2": -9.14, "RPBE": -7.91}, "agreement": "The slab's 2 methods with dispersion agree on the sign, and span 1.08 eV, or 11% of r²SCAN+rVV10's value. RPBE, without dispersion, has the same sign as r²SCAN+rVV10.", "zero_point_term_to_add_eV": {"r²SCAN+rVV10": -0.04}}, {"quantity": "reaction energy to the lowest product found", "definition": "The energy of splitting into the same fragments, to the lowest product of a separate search over sites and conformers, which a learned potential proposed and DFT relaxed. No path to that product was calculated. This case's series take this value. In it Cl65 is bonded to Ru61, Ru60 and Ru64; F66 is bonded to Ru58, Ru57 and Ru62; F67 is bonded to Ru53, Ru49 and Ru52; F68 is bonded to Ru54, Ru59 and Ru55.", "eV": {"r²SCAN+rVV10": -10.54, "rev-vdW-DF2": -9.45, "RPBE": -8.2}, "agreement": "The slab's 2 methods with dispersion agree on the sign, and span 1.09 eV, or 10% of r²SCAN+rVV10's value. RPBE, without dispersion, has the same sign as r²SCAN+rVV10."}], "states": {"about": "All of these are r²SCAN+rVV10's, unless a key names another method. An atom's number is its place in the cell, and a bonded neighbour is any atom within about 1.3 times the sum of the covalent radii, which at a saddle can be a mere contact. Energies count from the surface before the step, with any arriving gas far away. Where a molecule has no bound empty level, its LUMO is a state of its box. A d band's centre is taken from 10 eV below the Fermi level to 5 eV above. The dipole is the whole cell's, and is positive where its positive end is on top.", "in_order": [{"state": "the surface before the step", "is": "a minimum", "bonded_neighbours_Å": {"Ru49": "9 Ru at 2.57 to 2.70", "Ru50": "9 Ru at 2.57 to 2.70"}, "bader_charges_e": {"Ru49": -0.06, "Ru50": -0.06}, "work_function_eV": 5.15, "d_band_centres_from_the_fermi_level_eV": {"Ru49": -1.65, "Ru50": -1.65}, "dipole_e_Å": 0.02}, {"state": "the arriving gas", "is": "a molecule of ClF₃", "lengths_Å": {"F67–Cl65": 1.61}, "bonded_neighbours_Å": {"Cl65": "F67 1.61, F66 1.71, F68 1.71", "F67": "Cl65 1.61"}, "bader_charges_e": {"Cl65": 1.31, "F67": -0.37}, "homo_lumo_gap_eV": {"r²SCAN+rVV10": 3.45}}, {"state": "the path's start", "is": "no minimum, but the point from which DFT's free relaxation began, as the potential's search placed it", "energy_eV": -0.32, "lengths_Å": {"F67–Cl65": 1.71, "Ru49–F67": 3.54, "Ru50–Cl65": 4.17}}, {"state": "the path's end", "is": "a minimum", "energy_eV": -10.22, "lengths_Å": {"F67–Cl65": 4.65, "Ru49–F67": 2.28, "Ru50–Cl65": 2.47}, "bonded_neighbours_Å": {"Ru49": "F67 2.28, 9 Ru at 2.57 to 2.72", "Ru50": "Cl65 2.47, 9 Ru at 2.57 to 2.74", "Cl65": "Ru50 2.47, Ru51 2.47, Ru62 2.49", "F67": "Ru54 2.20, Ru53 2.26, Ru49 2.28"}, "bader_charges_e": {"Ru49": 0.13, "Ru50": 0.1, "Cl65": -0.46, "F67": -0.66, "sum over the atoms from the gas": -2.44}, "work_function_eV": 5.51, "dipole_e_Å": -0.21, "other_bonds_since_the_reactants": "Ru51–Cl65, Ru53–F67, Ru54–F67, Ru55–F68, Ru57–F66, Ru58–F66, Ru59–F68, Ru60–F68 and 1 more formed, and Cl65–F66 and Cl65–F68 parted"}]}, "structures": {"about": "Positions in Å of the reacting groups and the atoms that hold them, with the vacuum along +z. The minima and saddles are r²SCAN+rVV10's. The slab is periodic in its plane, so two bonded atoms may be printed a cell apart.", "the path's start": "Ru49 1.34 0.78 12.31; Ru50 0.00 3.12 12.31; Ru51 -1.35 5.45 12.31; Ru53 -6.74 0.78 12.31; Ru54 2.70 3.12 12.31; Ru55 1.34 5.45 12.31; Ru57 -4.05 0.78 12.31; Ru58 -5.40 3.12 12.30; Ru59 -6.75 5.45 12.31; Ru60 -2.70 -1.56 12.31; Ru62 -2.70 3.12 12.31; Cl65 -0.19 3.11 16.47; F66 -1.64 2.25 16.05; F67 0.68 1.92 15.59; F68 1.32 3.87 16.80", "the path's end": "Ru49 1.35 0.78 12.31; Ru50 -0.02 3.13 12.30; Ru51 -1.35 5.47 12.33; Ru53 -6.78 0.77 12.29; Ru54 2.69 3.07 12.29; Ru55 1.38 5.48 12.29; Ru57 -4.08 0.82 12.32; Ru58 -5.36 3.08 12.30; Ru59 -6.75 5.49 12.31; Ru60 -2.69 -1.58 12.32; Ru62 -2.67 3.14 12.29; Cl65 -1.33 3.91 14.24; F66 -4.65 2.01 14.02; F67 2.71 1.62 13.94; F68 2.67 6.21 13.95"}, "notes_on_the_results": {"doubts": ["By the path's end, Cl65–F66 and Cl65–F68 parted too. The search didn't ask for that, and the energies include it."]}, "run_times": ["search for the step's paths with the learned potential PET-MAD and D3(BJ) (68 atoms): 711 s on 16 vCPUs (Intel Xeon).", "starts for a second search with the learned potential PET-MAD and D3(BJ) (68 atoms): 358 s on 8 vCPUs (AMD EPYC).", "searches for saddles and their ends with a learned potential, and not DFT (68 atoms): 29 s on one shared H100.", "r²SCAN+rVV10 relaxation, with the learned potential PET-MAD choosing the steps, 2 runs (64 to 68 atoms): 107 to 240 s each on 16 vCPUs (AMD EPYC, AMD EPYC 9755).", "r²SCAN+rVV10 single point, with a search for lower electronic states, 4 runs (64 to 68 atoms): 855 to 1,237 s each on 16 vCPUs (AMD EPYC, AMD EPYC 9755).", "r²SCAN+rVV10 relaxation of a molecule in the DFT code, with the learned potential PET-MAD choosing the steps (4 atoms): 16 s on 8 vCPUs (AMD EPYC).", "r²SCAN+rVV10 single point of a molecule in the DFT code, with a search for lower electronic states (4 atoms): 16 s on 8 vCPUs (AMD EPYC).", "r²SCAN+rVV10 search for saddles and their ends in the DFT code, with the learned potential PET-MAD choosing the steps (68 atoms): 4,808 s on 16 vCPUs (Intel Xeon).", "rev-vdW-DF2 single point, with a search for lower electronic states, 3 runs (64 to 68 atoms): 366 to 715 s each on 16 vCPUs (AMD EPYC, Intel Xeon, Intel Xeon Platinum 8488C).", "RPBE single point, with a search for lower electronic states, 3 runs (64 to 68 atoms): 298 to 445 s each on 16 vCPUs (AMD EPYC, Intel Xeon, Intel Xeon 6975P-C).", "rev-vdW-DF2 single point of a molecule in the DFT code, with a search for lower electronic states (4 atoms): 15 s on 8 vCPUs (AMD EPYC).", "RPBE single point of a molecule in the DFT code, with a search for lower electronic states (4 atoms): 6 s on 8 vCPUs (AMD EPYC).", "r²SCAN+rVV10 force constants by finite differences in the DFT code, 2 runs (64 to 68 atoms): 458 to 1,561 s each on 16 vCPUs (AMD EPYC, Intel Xeon).", "r²SCAN+rVV10 force constants by finite differences in the DFT code (4 atoms): 137 s on 8 vCPUs (Intel Xeon)."]}